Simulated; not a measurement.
{"formula": "LaBi2O4At", "space_group": "P4/mmm", "property": "refractive index and optical absorption", "method": {"name": "r²SCAN with spin–orbit coupling, by independent particles, with the shift that would give HSE06's gap without the coupling, and without excitons, local fields or phonons", "program": "dft", "known_error": "In our tests it missed 15 measured gaps of compounds of Tl, Pb or Bi by 0.4 eV on average, mostly too low, and eight refractive indices were 4% too high."}, "notes": ["Each transition is smeared by 0.1 eV, which limits how well an onset is placed.", "The remaining notes are on the crystal's structure and ground state.", "Nearly all the compounds of At from which the hull is built are copies of like elements' compounds, so a missing competing phase is likelier than usual.", "Spin–orbit coupling, left out unless a result names it, is strong in At. In our r²SCAN tests it raised four astatides' formation energies by 0.2 eV per At atom, lowered KAtF₄'s by as much, and narrowed the astatides' gaps by up to 0.9 eV.", "The ground state's two gaps alone don't show whether spin–orbit coupling has inverted the bands.", "With spin–orbit coupling a gap in r²SCAN is usually too narrow, unless the bands are inverted, so it needn't be nearer the real one than the gap without."], "caution": "Some of these results are doubtful; see the notes after them.", "structure": {"cell": {"a": 4.023, "c": 9.943}, "sites": [["La", "1a", 0, 0, 0], ["Bi", "2h", 0.5, 0.5, 0.2558], ["O", "4i", 0, 0.5, 0.1511], ["At", "1b", 0, 0, 0.5]], "relaxed_in": "r²SCAN", "starting_structure": "a guess, made by putting other elements into another crystal's structure, with its cell estimated from like compounds, by learned potentials and a fit to DFT's volumes"}, "values": {"refractive_index_at_long_wavelengths": 2.94, "electronic_permittivity": 8.64, "refractive_index_at_589_nm": 2.74, "refractive_index_at_589_nm_by_polarisation": {"across c": 2.72, "along c": 2.76}, "birefringence_at_long_wavelengths": 0.52, "birefringence_at_589_nm": 0.035, "abbe_number": null, "onset_of_direct_absorption_at_1_per_μm_eV": 0.62, "onset_above_band_gap_eV": 0.04, "onset_of_direct_absorption_at_10_per_μm_eV": 1.71, "direct_absorption_at_589_nm_per_μm": 8.6, "efficiency_of_an_ideal_solar_cell_0.5_μm_thick_by_direct_absorption_percent": 17.6}, "ground_state": {"method": "r²SCAN", "program": "dft", "energy_above_hull_meV_per_atom": 0, "magnetic_order": "none"}, "notes_on_the_results": {"notes": ["Every transition is moved up by 0.34 eV, which without the coupling would make the least direct gap 1.68 eV, as in HSE06. The coupling narrows r²SCAN's least direct gap by 1.06 eV, to 0.28 eV, which the shift makes 0.62 eV. It narrows r²SCAN's band gap by 0.55 eV, and the same change turns the 1.14 eV in HSE06 into 0.59 eV.", "Some polarisation reaches 1 per μm at 0.62 eV, and at 1.51 eV all of them do, a spread of 0.89 eV. By axis, it is first reached at 0.62 eV across c and 1.51 eV along c.", "Up to 8 eV, the mean ε₂, smoothed by 0.1 eV, has 6 peaks, of which the lowest in energy and the most prominent are 2.6 at 0.9 eV, 6.5 at 3.7 eV, 7.9 at 4.9 eV and 6.0 at 6.8 eV.", "Light of 589 nm lies above the direct gap, so the index there is the real part of a complex one, which we haven't tested and which can change fast with the wavelength. The mean index rises by 0.0463 from 656 to 486 nm, for an Abbe number of 37.6, which doesn't count, since the crystal absorbs at or near those wavelengths.", "Sunlight (AM1.5G) offers 63.0 mA/cm² above the band gap of 0.59 eV, of which a film 500 nm thick on a mirror, with no reflection at its front, absorbs 60.2. With only the radiative loss of a perfect absorber with that gap, a film's efficiency would be 17.6%. That is as uncertain as the absorption near the edge.", "Without the coupling, by the same functional and shift, absorption would reach 1 per μm at 1.69 eV, which is 0.55 eV above its band gap of 1.14 eV; the spread between polarisations would be 1.03 eV; at 589 nm the absorption would be 6.1 per μm and the index 2.76; a film's efficiency would be 16.9%.", "The shift exceeds the unshifted direct gap with the coupling, so the strength of the absorption near the edge is uncertain. r²SCAN misplaces the f levels of La, so the transitions from or to them are unreliable.", "The remaining notes are on the crystal's structure and ground state.", "At its size, the gap in r²SCAN is typically 20 to 40% too narrow, by our tests, and can be under half the real one."]}, "run_times": {"this_property": ["r²SCAN single point (8 atoms, 64 k-points): 6 s on 4 vCPUs (Intel Xeon).", "HSE06 single point with band energies (8 atoms, 147 k-points, bands at 4 k-points): 24 s on 16 vCPUs (Intel Xeon).", "r²SCAN+SOC single point with band energies (8 atoms, 100 k-points, with a search for the band edges over many further k-points): 54 s on 16 vCPUs (Intel Xeon).", "r²SCAN+SOC ground state and band symmetries (8 atoms, 144 k-points): 28 s on 16 vCPUs (Intel Xeon).", "r²SCAN+SOC single point with independent-particle optics (8 atoms, 216 k-points, 13,824-point k-mesh for the optics, 88 empty bands): 22 min on 32 vCPUs (Intel Xeon).", "r²SCAN single point with independent-particle optics (8 atoms, 216 k-points, 13,824-point k-mesh for the optics, 44 empty bands): 2.5 min on 16 vCPUs (Intel Xeon).", "r²SCAN single point with independent-particle optics (8 atoms, 196 k-points, 44 empty bands, k·p interpolation between the k-points): 3.2 min on 4 vCPUs (Intel Xeon).", "Together these used 13 vCPU-hours."]}}